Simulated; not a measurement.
{"conductor": "Al3Sc (L12)", "boundary": "Σ3 (110)/(114)[1-10] asymmetric tilt boundary", "disorientation_deg": 60.0, "series": ["The resistance of grain boundaries in Al3Sc (L12): the misorientation of the (111) twin, on other planes through [1-10]", "The resistance of the Σ3 (110)/(114)[1-10] asymmetric tilt boundary in cubic conductors"], "method": "Landauer transmission at zero bias between two semi-infinite perfect crystals, from plane-wave PAW DFT in our DFT code, in r²SCAN, PBEsol and LAK (the meta-GGA of Lebeda, Aschebrock and Kümmel), all on one structure. The junction's potential comes from a slab of 400 atoms, with about 15 Å or more of each crystal, k-points that span 57 Å or more, Fermi–Dirac occupations at 300 K and no search for lower electronic states. Each crystal's potential comes from a bulk run of its own. The plane waves fade out smoothly around 330 eV in r²SCAN, 300 eV in PBEsol and 570 eV in LAK. The conductance per area, G, is averaged over the electrons' energies at 300 K, with the atoms at rest, and is summed over 236 inequivalent k-points in r²SCAN, which the program refined. With G₁ and G₂ the perfect crystals' ballistic conductances, the specific resistance is 1/G − (1/G₁ + 1/G₂)/2, a formula that takes the arriving electrons' directions to be randomised. 1 fΩ m² is 10⁻¹⁵ Ω m². In r²SCAN, PBEsol and LAK we left out the program's second self-consistent run, at 300 K and on refined k-points.", "structure_found_by": "The clean boundary is flat, ordered and at 0 K. 1,177 trials on interatomic potentials, ranked by the learned potential PET-MAD, proposed its forms, at the crystal's own composition. r²SCAN relaxed the best in a periodic bicrystal, whose boundaries are about 12 Å apart, and this is the lowest that ended soundly, or the simplest that ties with it. It was then set between two perfect crystals at r²SCAN's lattice, which were held at the offset of that bicrystal's grains, and r²SCAN relaxed the 19 Å between them again, in a slab with about 7 Å or more of each.", "tests": "On 15 ordered grain boundaries in 11 conductors, 25 Å of each crystal in the slab changed the resistance by at most 0.5%. Relaxing a region about 10 Å thicker around each of those boundaries changed its resistance by at most 2%. As a second code, SIESTA with TBtrans repeated 200 of our smaller ordered boundaries in PBEsol, on the same structures and by the same formula. Of those, 95 had a guest, and 183 were drawn at random. It gave no result on 2 more. Our DFT code's whole resistance differed from SIESTA's by a median 1.3%, and by at most 20%.", "lab_check": "We found no usable measurement of the resistance of a boundary or fault in such a compound. On elemental metals' clean boundaries this method missed its lab check, as in earlier studies, since real polycrystals resisted up to several times as much.", "doubts": ["Some of these results are doubtful; see the notes after them."], "results": {"r²SCAN": {"specific_resistance_fOhm_m2": 1.5, "conductance_per_fOhm_m2": 0.3081, "perfect_crystal's_ballistic_conductance_per_fOhm_m2": {"lower grain": 0.572, "upper grain": 0.577}, "percent_of_channels_reflected": {"lower grain": 46.1, "upper grain": 46.6}, "percent_that_must_reflect_for_want_of_a_channel_at_the_same_wavevector_of_this_cell": {"lower grain": 8.0, "upper grain": 9.0}, "program's_estimate_of_the_k_sum's_error_in_the_conductance_percent": 0.6}, "PBEsol": {"specific_resistance_fOhm_m2": 1.48, "conductance_per_fOhm_m2": 0.3107, "perfect_crystal's_ballistic_conductance_per_fOhm_m2": {"lower grain": 0.575, "upper grain": 0.579}, "percent_of_channels_reflected": {"lower grain": 45.9, "upper grain": 46.4}, "percent_that_must_reflect_for_want_of_a_channel_at_the_same_wavevector_of_this_cell": {"lower grain": 7.0, "upper grain": 8.0}, "program's_estimate_of_the_k_sum's_error_in_the_conductance_percent": 0.6}, "LAK": {"specific_resistance_fOhm_m2": 1.53, "conductance_per_fOhm_m2": 0.3058, "perfect_crystal's_ballistic_conductance_per_fOhm_m2": {"lower grain": 0.571, "upper grain": 0.575}, "percent_of_channels_reflected": {"lower grain": 46.4, "upper grain": 46.9}, "percent_that_must_reflect_for_want_of_a_channel_at_the_same_wavevector_of_this_cell": {"lower grain": 8.0, "upper grain": 9.0}, "program's_estimate_of_the_k_sum's_error_in_the_conductance_percent": 0.5}}, "range_across_methods_as_percent_of_their_mean": 2.7, "resistivity_that_one_such_boundary_across_a_line_every_10_nm_would_add_uOhm_cm": {"r²SCAN": 15.0, "PBEsol": 14.8, "LAK": 15.3}, "copper_calculated_likewise": {"boundary": "Σ5 (210)[001] symmetric tilt boundary", "specific_resistance_fOhm_m2": {"r²SCAN": 0.142, "PBEsol": 0.14, "LAK": 0.146}, "this_boundary's_over_that": {"r²SCAN": 11, "PBEsol": 11, "LAK": 10}}, "the_boundary": {"about": "In r²SCAN, for the clean boundary in the periodic bicrystal. A bond joins unlike atoms within 3.61 Å. An atom is disturbed if its neighbours lie, as a root mean square, over a tenth of the shortest bond from their places in either grain.", "lattice_constants_A": [4.087, 4.087, 4.087], "energy_J_m2": 0.675, "excess_volume_A3_per_A2": 0.31, "repeat's_area_A2": 141.7, "the_boundary's_plane_is": "no mirror or glide plane", "disturbed_atoms_per_nm2": 28.2, "net_bonds_missing_per_nm2": 7.1, "shortest_distances_A": {"bicrystal": {"Al–Al": 2.71, "Al–Sc": 2.78, "Sc–Sc": 2.96}, "bulk": {"Al–Al": 2.89, "Al–Sc": 2.89, "Sc–Sc": 4.09}}}, "its_electrons": {"method": "r²SCAN", "percent_reflected_at_0.15_eV_below_the_Fermi_level_at_it_and_0.15_eV_above": [46, 46, 46], "least_and_most_Bader_charge_e": {"between_the_crystals": {"Al": [-0.59, -0.2], "Sc": [1.19, 1.34]}, "in_the_lower_crystal": {"Al": -0.42, "Sc": 1.26}}}, "structure": {"repeat_in_the_plane_A": [[11.5587, 0.0, 0.0], [0.0, 12.2598, 0.0]], "lower_crystal": {"fills_the_heights_below_A": 2.45, "vectors_A": [[0.0, -4.0866, 0.0], [5.7793, 0.0, 0.0], [-2.8897, 0.0, 2.8897]], "atoms_A": [["Sc", 1.445, 8.173, 4.617], ["Al", 0.0, 6.13, 6.062], ["Al", 2.89, 6.13, 6.062], ["Al", 1.445, 8.173, 7.506]]}, "atoms_between_A": [["Al", 2.894, 6.121, 3.175], ["Al", 5.777, 6.12, 3.178], ["Al", 8.673, 6.121, 3.178], ["Al", -0.004, 6.122, 3.176], ["Al", 2.895, 2.048, 3.181], ["Al", 5.775, 2.049, 3.183], ["Al", 8.673, 2.049, 3.183], ["Al", -0.004, 2.048, 3.181], ["Al", 2.892, 10.22, 3.171], ["Al", 5.776, 10.219, 3.173], ["Al", 8.673, 10.219, 3.174], ["Al", -0.003, 10.219, 3.174], ["Al", 4.333, 8.165, 4.607], ["Al", 10.114, 8.159, 4.614], ["Al", 4.334, 4.085, 4.641], ["Al", 10.113, 4.086, 4.643], ["Al", 4.335, 0.01, 4.627], ["Al", 10.114, 0.006, 4.627], ["Sc", 1.445, 8.166, 4.603], ["Sc", 7.224, 8.165, 4.608], ["Sc", 1.444, 4.079, 4.63], ["Sc", 7.224, 4.08, 4.641], ["Sc", 1.445, 0.014, 4.62], ["Sc", 7.226, 0.012, 4.62], ["Al", 2.89, 10.223, 6.045], ["Al", 5.778, 10.222, 6.046], ["Al", 0.001, 10.218, 6.047], ["Al", 8.674, 10.219, 6.046], ["Al", 2.887, 6.107, 6.075], ["Al", 0.005, 6.108, 6.077], ["Al", 5.779, 6.109, 6.075], ["Al", 8.674, 6.108, 6.079], ["Al", 2.891, 2.059, 6.096], ["Al", 0.002, 2.056, 6.1], ["Al", 5.783, 2.056, 6.101], ["Al", 8.669, 2.055, 6.103], ["Al", 1.444, 8.16, 7.452], ["Sc", 4.331, 8.144, 7.457], ["Al", 7.222, 8.148, 7.456], ["Sc", 10.116, 8.136, 7.486], ["Al", 1.448, 0.03, 7.512], ["Al", 7.227, 0.018, 7.513], ["Sc", 10.117, 0.018, 7.528], ["Sc", 4.334, 0.024, 7.529], ["Sc", 4.337, 4.091, 7.561], ["Sc", 10.118, 4.086, 7.566], ["Al", 1.45, 4.079, 7.585], ["Al", 7.224, 4.084, 7.603], ["Al", 5.768, 10.207, 8.883], ["Al", 8.69, 10.208, 8.884], ["Al", 2.899, 10.21, 8.894], ["Al", -0.001, 10.209, 8.896], ["Al", 2.891, 6.112, 8.983], ["Al", 0.015, 6.109, 9.0], ["Al", 8.68, 6.1, 9.014], ["Al", 2.898, 2.082, 9.037], ["Al", 0.001, 2.081, 9.041], ["Al", 8.673, 2.064, 9.041], ["Al", 5.781, 2.071, 9.047], ["Al", 5.77, 6.112, 9.076], ["Sc", 7.263, 8.206, 10.241], ["Sc", 1.445, 8.183, 10.269], ["Al", 4.312, 8.157, 10.285], ["Al", 10.145, 8.109, 10.335], ["Sc", 1.454, 12.232, 10.371], ["Sc", 7.232, 12.181, 10.378], ["Al", 10.124, 12.231, 10.38], ["Al", 4.34, 12.217, 10.38], ["Sc", 1.459, 4.181, 10.621], ["Sc", 7.242, 4.131, 10.621], ["Al", 10.13, 4.14, 10.667], ["Al", 4.372, 4.163, 10.696], ["Al", 8.756, 10.059, 11.706], ["Al", 11.51, 10.069, 11.705], ["Al", 5.713, 9.993, 11.711], ["Al", 2.935, 10.067, 11.713], ["Al", 5.767, 1.924, 11.882], ["Al", 11.541, 1.99, 11.886], ["Al", 2.945, 1.997, 11.893], ["Al", 8.704, 1.979, 11.895], ["Sc", 5.754, 6.682, 12.278], ["Al", 0.015, 6.955, 12.433], ["Al", 8.708, 7.026, 12.436], ["Al", 2.84, 7.066, 12.497], ["Sc", 4.338, 11.997, 13.207], ["Sc", 10.123, 12.031, 13.206], ["Al", 1.454, 12.112, 13.248], ["Al", 7.231, 12.087, 13.249], ["Al", 2.92, 4.41, 13.354], ["Al", 8.614, 4.399, 13.373], ["Al", 0.076, 4.358, 13.386], ["Al", 5.846, 4.181, 13.493], ["Al", 4.341, 9.133, 13.997], ["Sc", 7.239, 9.185, 14.028], ["Al", 10.119, 9.193, 14.034], ["Sc", 1.432, 9.206, 14.042], ["Al", 8.655, 1.771, 14.623], ["Al", 0.043, 1.777, 14.624], ["Al", 2.889, 1.769, 14.625], ["Al", 5.814, 1.728, 14.646], ["Al", 7.213, 6.416, 14.923], ["Al", 1.433, 6.442, 14.936], ["Sc", 10.126, 6.453, 14.938], ["Sc", 4.312, 6.432, 14.989], ["Al", 8.679, 11.237, 15.547], ["Al", 5.778, 11.211, 15.547], ["Al", 2.895, 11.237, 15.546], ["Al", 0.003, 11.246, 15.549], ["Al", 10.128, 3.755, 15.936], ["Al", 4.35, 3.727, 15.976], ["Sc", 1.468, 3.782, 16.02], ["Sc", 7.244, 3.751, 16.059], ["Al", 8.666, 8.494, 16.433], ["Al", 5.787, 8.497, 16.438], ["Al", 2.891, 8.506, 16.436], ["Al", 0.003, 8.502, 16.437], ["Al", 1.455, 1.029, 16.976], ["Al", 7.234, 1.018, 16.985], ["Sc", 10.124, 1.028, 16.985], ["Sc", 4.34, 1.006, 16.995], ["Al", 8.681, 5.799, 17.397], ["Al", 0.007, 5.803, 17.396], ["Al", 5.795, 5.798, 17.405], ["Al", 2.892, 5.805, 17.416], ["Sc", 7.229, 10.548, 17.926], ["Sc", 1.45, 10.552, 17.922], ["Al", 10.119, 10.547, 17.929], ["Al", 4.34, 10.539, 17.936], ["Al", 2.895, 3.064, 18.414], ["Al", 0.009, 3.07, 18.409], ["Al", 5.785, 3.059, 18.422], ["Al", 8.681, 3.063, 18.419], ["Al", 7.23, 7.83, 18.871], ["Al", 1.45, 7.829, 18.871], ["Sc", 10.117, 7.826, 18.865], ["Sc", 4.342, 7.823, 18.87], ["Al", 5.792, 0.334, 19.385], ["Al", 2.89, 0.336, 19.383], ["Al", 0.013, 0.34, 19.379], ["Al", 8.674, 0.337, 19.384], ["Al", 10.122, 5.111, 19.845], ["Al", 4.34, 5.108, 19.85], ["Sc", 1.452, 5.112, 19.834], ["Sc", 7.233, 5.111, 19.833], ["Al", 8.675, 9.867, 20.333], ["Al", 5.787, 9.867, 20.335], ["Al", 2.895, 9.866, 20.333], ["Al", 0.006, 9.868, 20.332], ["Al", 1.452, 2.388, 20.815], ["Al", 7.232, 2.387, 20.818], ["Sc", 4.341, 2.384, 20.817], ["Sc", 10.122, 2.385, 20.817], ["Al", 0.006, 7.15, 21.289], ["Al", 8.677, 7.15, 21.29], ["Al", 5.785, 7.149, 21.291], ["Al", 2.897, 7.15, 21.293]], "upper_crystal": {"fills_the_heights_above_A": 21.543, "vectors_A": [[-5.7793, 0.0, 0.0], [0.0, -12.2598, 0.0], [2.8897, -2.7244, 0.9632]], "atoms_A": [["Sc", 1.452, 3.748, 16.005], ["Al", 2.897, 3.066, 18.413], ["Al", 0.008, 3.066, 18.413], ["Al", 1.452, 1.023, 16.968]]}}, "notes_on_the_results": {"doubts": ["Few or none of the search's random starts led straight to this form, so a lower one may well exist."]}, "run_times": ["r²SCAN relaxation between two leads, in our DFT code (276 atoms): 23 s on one H200.", "r²SCAN transmission in our DFT code (400 atoms): 411 s on one H100.", "PBEsol transmission in our DFT code (400 atoms): 387 s on one H100.", "LAK transmission in our DFT code (400 atoms): 2,884 s on one H100."]}